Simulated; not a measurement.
{"property": "migration barrier of a dopant or an impurity", "host": "SiC", "host_structure": "3C", "guest": "In", "defect": "interstitial In", "charge": 3, "unpaired_electrons": 0, "choice_of_charge": "A rough first look in r²SCAN tried the charges +3 and +1, and set aside +1, for which it had no lowest form that held its carriers. This one was taken as the only one left. It needn't be the stable one at a given Fermi level.", "definition": "The highest point of the lowest path that was found on which the guest can travel without end in at least one direction, counted from the defect's lowest form (a form is a relaxed local minimum), at a fixed charge and spin. As for diffusion in equilibrium, the path needn't pass through that form, though a guest that starts there has to get out of it first. The guest may take a host atom's site while that atom stays beside it (within 3.3 Å for the lowest form, unless the path has a lower one, and about 4.7 Å on the way, or 0.3 Å more in the larger cell). It leaves out the energy to form the defect, and any trapping at others.", "method": "Plane-wave PAW DFT in our DFT code, on the host's r²SCAN lattice, with the supercell fixed and all atoms free. Forms were relaxed from many starts and joined by climbing-image elastic bands, in r²SCAN at 420 eV, in 128 sites with one mean-value k-point. The search then went on from its low forms and hops in 250 sites with one mean-value k-point. In all it took 124 relaxations and 81 bands in r²SCAN. r²SCAN's barrier is from single points on the deciding structures, at 520 eV with 2×2×2 k-points. HSE06's adds to each of those the change from r²SCAN to HSE06 in the 128-site cell, where both relaxed the forms and the bands. HSE06 had no search of its own. The barrier has no spin polarisation. Single points at 420 eV, with the searches' k-points, then tested the lowest form and the highest saddle against r²SCAN's triplet and, if that lay under 2.5 eV above, against a start with opposite spins. Warnings about magnetism can come from those. A charged cell has a uniform background, and no correction, which would nearly cancel in a barrier. There is no zero-point, thermal, spin–orbit or added dispersion term.", "known_errors": "Against measured barriers of interstitials, r²SCAN missed 13 in covalent semiconductors, mostly silicon, by 0.11 eV on average (at worst 0.75 too low); 5 of H, Li and He in TiO₂, SnO₂ and In₂O₃ by 0.42 eV on average (at worst 1.15 too low); and 10 loosely measured ones, most in nitrides, by 0.43 eV on average (at worst 1.15 too low). HSE06 did about as well. None was of a halogen or in HfO₂, ZrO₂ or Al₂O₃, and a measured barrier can include trapping or be along a harder direction. The search can miss a lower form or path. A second one, with other random starts and twice the effort, moved 3 of 97 barriers by over 0.1 eV. VASP, on the same structures, came within 0.02 eV of 18 r²SCAN barriers of closed-shell defects in hosts with a gap, on average, and 0.11 at worst.", "migration_barrier_eV": {"r2SCAN": 3.6, "HSE06": 3.69}, "r2SCAN_barrier_is_for_travel": "in all three dimensions", "directions": {"about": "These are r²SCAN's as relaxed, and those by extent count from form A. Directions and planes are in the conventional cell, and stand for their equivalents, which together may span more dimensions than one path does. All but the lowest had a lighter search, and so are upper bounds.", "r2SCAN_barriers_by_extent_of_travel_eV": {"in all three dimensions": 3.62}}, "path": {"about": "Structures and energies here are r²SCAN's as relaxed, before the final single points, and energies count from form A. A letter stands for all of a form's copies by symmetry, and a hop may be taken either way. Up to five of the lowest forms are listed, with those on the path. Other atoms than those named may lie well off their sites.", "forms": {"A": {"r2SCAN_energy_eV": 0.0, "is": "In 0.3 Å from a site of Si, with a displaced Si atom 2.5 Å from it. Nearest to the guest are 2 C at 2.03 Å, 2 C at 2.29 Å and 1 Si at 2.50 Å."}, "B": {"r2SCAN_energy_eV": 2.81, "is": "In 0.4 Å from a site of Si, with a displaced Si atom 2.3 Å from it. Nearest to the guest are 1 C at 1.95 Å, 3 C at 2.24 Å and 1 Si at 2.30 Å."}, "C": {"r2SCAN_energy_eV": 3.3, "is": "In between the sites. Nearest to the guest are 4 C at 2.04 Å and 6 Si at 2.45 to 2.46 Å."}, "D": {"r2SCAN_energy_eV": 4.31, "is": "In between the sites. Nearest to the guest are 6 C at 2.24 to 2.26 Å and 4 Si at 2.24 to 2.25 Å."}}, "hops": [{"hop": 1, "between": ["C", "A"], "largest_moves": "Si by 1.9 Å and In by 1.8 Å", "r2SCAN_energies_along_it_eV": [3.3, 3.47, 3.62, 3.35, 2.21, 0.53, 0.0], "is_the_highest": true}, {"hop": 2, "between": ["A", "B"], "largest_moves": "Si by 1.9 Å", "r2SCAN_energies_along_it_eV": [0.0, 0.77, 2.46, 2.99, 2.84]}], "a_sequence_of_hops_that_repeats": [1, 1, 2, 2], "at_the_highest_saddle": "Nearest to the guest are 2 C at 1.93 to 2.00 Å and 1 Si at 2.35 Å."}, "r2SCAN_as_relaxed_by_sites_in_the_supercell_eV": {"128": 3.57, "250": 3.62, "128, for the larger cell's form and saddle": 3.61}, "structures": {"about": "The cells are the host's r²SCAN ones. The atoms are those within 4.5 Å of the guest, in Å from it, as r²SCAN relaxed them. The saddle needn't lie beside the lowest form.", "space_group": "F-43m (216)", "conventional_cell_ang": [[4.356, 0.0, 0.0], [0.0, 4.356, 0.0], [0.0, 0.0, 4.356]], "supercell_ang": [[0.0, 10.891, 10.891], [10.891, 0.0, 10.891], [10.891, 10.891, 0.0]], "lowest_form": ["In 0.00 0.00 0.00", "C 0.93 -1.28 -1.28", "C 0.93 1.28 1.28", "C -1.62 -1.14 1.14", "C -1.62 1.14 -1.14", "Si -2.50 0.00 0.00", "Si 1.90 -0.03 -2.23", "Si 1.90 -2.23 -0.03", "Si 1.90 2.23 0.03", "Si 1.90 0.03 2.23", "Si -0.33 -2.21 2.21", "Si -0.33 2.21 -2.21", "Si -0.31 -2.23 -2.23", "Si -0.31 2.23 2.23", "C 2.92 1.09 -1.09", "C 2.92 -1.09 1.09", "Si -2.55 -2.40 0.02", "Si -2.55 0.02 -2.40", "Si -2.55 -0.02 2.40", "Si -2.55 2.40 -0.02", "C 0.74 -3.26 1.07", "C 0.74 1.07 -3.26", "C 0.74 -1.07 3.26", "C 0.74 3.26 -1.07", "C -1.42 -3.29 -1.10", "C -1.42 -1.10 -3.29", "C -1.42 1.10 3.29", "C -1.42 3.29 1.10", "C -3.58 -1.05 -1.05", "C -3.58 1.05 1.05", "Si 4.02 0.00 0.00", "Si -0.33 -4.38 0.00", "Si -0.33 0.00 -4.38", "Si -0.33 0.00 4.38", "Si -0.33 4.38 0.00"], "highest_saddle": ["In 0.00 0.00 0.00", "C 0.10 1.36 1.36", "C -0.22 -1.41 -1.41", "Si -2.17 -0.64 -0.64", "C 1.92 0.98 -1.17", "C 1.92 -1.17 0.98", "Si 1.00 2.32 -0.02", "Si 1.00 -0.02 2.32", "Si 0.92 -0.12 -2.45", "Si 0.92 -2.45 -0.12", "C -2.47 1.00 -1.29", "C -2.47 -1.29 1.00", "Si 3.09 -0.10 -0.10", "Si -1.31 2.17 2.17", "Si -1.27 2.09 -2.30", "Si -1.27 -2.30 2.09", "C -0.20 3.18 -1.17", "C -0.20 -1.17 3.18", "C -0.21 0.98 -3.40", "C -0.21 -3.40 0.98", "Si -1.37 -2.42 -2.42", "C 2.08 3.29 1.04", "C 2.08 1.04 3.29", "Si -3.49 2.09 -0.09", "Si -3.49 -0.09 2.09", "C -2.38 3.16 0.99", "C -2.38 0.99 3.16", "C 2.01 -1.22 -3.41", "C 2.01 -3.41 -1.22", "Si 3.11 2.11 2.11", "Si -3.57 -0.07 -2.45", "Si -3.57 -2.45 -0.07", "C -2.41 -1.20 -3.42", "C -2.41 -3.42 -1.20", "Si 3.06 2.09 -2.29", "Si 3.06 -2.29 2.09", "C 4.14 1.00 1.00", "Si -1.30 4.28 -0.09", "Si -1.30 -0.09 4.28", "C 4.15 -1.19 -1.19", "Si 3.09 -2.29 -2.29"]}, "warnings_in_any_run_including_those_set_aside": {"cutoff_below_recommended": "The cutoff of 420 eV is below the recommended 500 eV.", "neb_end_point": "The last end point has a residual force of 0.0627 eV/Å, so the barrier from this end point is underestimated.", "barrier_in_doubt": "The path is highest at an end point, so it has no barrier, to the accuracy of force_tolerance.", "lost_moment": "An atom or the cell lost its initial magnetic moment."}, "run_times": ["a first look at one charge, with several r²SCAN relaxations side by side, in our DFT code (129 atoms): 60 s on 16 vCPUs (AMD EPYC).", "a stretch of the search, which is many r²SCAN relaxations and elastic bands, in our DFT code, 3 runs (129 to 251 atoms): 1,241 to 6,548 s each on 16 vCPUs (AMD EPYC).", "r²SCAN single point, in our DFT code, 2 runs (129 atoms): 16 to 19 s each on 16 vCPUs (AMD EPYC).", "r²SCAN single point, at the higher cutoff and on the finer mesh, in our DFT code, 2 runs (251 atoms): 100 to 115 s each on 16 vCPUs (AMD EPYC).", "relaxations in r²SCAN and then in HSE06, in our DFT code (129 atoms): 60 s on 16 vCPUs (AMD EPYC).", "elastic bands in r²SCAN and then in HSE06, with their ends' relaxations, in our DFT code (129 atoms): 404 s on 16 vCPUs (AMD EPYC).", "HSE06 single point, in our DFT code (129 atoms): 56 s on 16 vCPUs (AMD EPYC).", "r²SCAN single points that test a closed shell against spin-polarised states, in our DFT code (251 atoms): 224 s on 16 vCPUs (AMD EPYC).", "r²SCAN and HSE06 single points that test a closed shell against spin-polarised states, in our DFT code, 2 runs (129 atoms): 372 to 503 s each on 16 vCPUs (AMD EPYC, Intel Xeon)."]}